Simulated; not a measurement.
{"material": "amorphous Zn₀.₈Hf₀.₂O₁.₂ on GaN", "family": "amorphous insulators on GaN and silicon carbide", "design": {"channel": "GaN", "host": "Zn", "guest": "Hf", "share": 0.2, "nitrogen": 0}, "what": "one periodic stack of amorphous Zn₀.₈Hf₀.₂O₁.₂ and GaN(0001), with two interfaces", "formula": "Ga120Hf12Zn48H18N120O81", "method": "Quenched from the melt with the learned potential PET-MAD, and partly relaxed in r²SCAN with the channel's inner planes held. The barriers use this stack's line-up, HSE06 edges for the channel, and dielectric-dependent PBE0 edges for the vibrating glass. The channel is two mirrored halves, whose backs are capped with hydrogen and face each other across a gap.", "check_against_measurements": {"summary": "Barriers for holes were compared with 18 photoemission values from three groups, mostly of simple oxides on GaN. A change of insulator within one group's values was 0.63 eV off, against 1.03 eV for predicting no change, but among the metal oxides alone it was hardly better than predicting no change. Barriers for electrons failed the same check (1.6 eV off, no better than no change), and oxynitrides, the interface's own dipole and the other properties are unchecked.", "properties": {"barrier for holes": {"bar": "missed, with an error in a change of 0.63 eV, where 0.5 was allowed and predicting no change gives 1.03", "least_change_taken_as_resolved": "0.65 eV"}}, "failed": {"barrier for electrons": "an error in a change of 1.63 eV, against a bar of 0.50 and 1.60 for predicting no change"}}, "known_limit": "Against 12 measured cases on GaN and SiC, ten of this method's conduction edges were within about 0.8 eV, as often high as low. MgO's was about 3 eV too low, and that of an oxide of Al and Ti 1.5 eV too high. So a change in the barrier for electrons between insulators was no better than predicting none.", "caveats": ["By our own rule, a cell is partly crystallised if its cations' strongest Bragg peak is over half a perfect crystal's. Glassy ones have 0.15 to 0.4 of it, and some lie between.", "The hybrid's gaps of these glasses can miss those of real films by about 2 eV either way. Silica's is 9.9 eV against a measured 8.9 (Afanas'ev and Stesmans, 2000), and MgO's barriers on GaN are 2.3 eV for holes and 0.1 for electrons, against a measured 1.2 and 2.8 (Supardan and colleagues, 2019)."], "against_photoemission": "This very pair wasn't compared. In the check's ZnO on GaN, the barrier for holes is 0.71 eV below one group's measured value. This design may miss by another amount.", "quench_ps": 13.8, "partly_crystallised": false, "strongest_bragg_peak_of_the_cations": 0.281, "barriers_ev": {"electrons": 0.016, "holes": 0.837}, "r2scan_gap_at_one_k_point_ev": 2.257, "largest_force_left_ev_angstrom": 0.092, "structure_from_learned_potential": {"lattice_angstrom": [[9.567, 5.524, 0.0], [-9.567, 5.524, 0.0], [0.0, 0.0, 48.173]], "sites_fractional": [["Ga", 0.0007, 0.5008, 0.5803], ["Ga", 0.1669, 0.8333, 0.5825], ["Ga", 0.002, 0.9993, 0.5833], ["Ga", 0.1684, 0.3312, 0.5799], ["Ga", 0.3343, 0.666, 0.5829], ["Ga", 0.3351, 0.1643, 0.5827], ["Ga", 0.5034, 0.4981, 0.5818], ["Ga", 0.6673, 0.8348, 0.583], ["Ga", 0.5042, 1.0, 0.5821], ["Ga", 0.6683, 0.3343, 0.5834], ["Ga", 0.8344, 0.6693, 0.5833], ["Ga", 0.8351, 0.1672, 0.5813], ["N", 0.1696, 0.6684, 0.569], ["N", 0.336, 0.9988, 0.5694], ["N", 0.1683, 0.163, 0.569], ["N", 0.3365, 0.5, 0.5689], ["N", 0.5013, 0.8327, 0.5692], ["N", 0.5004, 0.3308, 0.5691], ["N", 0.6678, 0.6683, 0.5696], ["N", 0.8356, 0.9997, 0.5695], ["N", 0.6689, 0.1679, 0.5691], ["N", 0.8322, 0.5019, 0.5692], ["N", 0.0008, 0.8339, 0.5693], ["N", 0.0013, 0.3329, 0.5682], ["Ga", 0.1677, 0.6675, 0.5285], ["Ga", 0.3336, 0.9998, 0.5288], ["Ga", 0.1668, 0.1655, 0.5284], ["Ga", 0.3343, 0.5007, 0.5285], ["Ga", 0.5003, 0.8331, 0.5287], ["Ga", 0.5, 0.3328, 0.5287], ["Ga", 0.6671, 0.6671, 0.5288], ["Ga", 0.8337, 0.9996, 0.5288], ["Ga", 0.6668, 0.1671, 0.5286], ["Ga", 0.8325, 0.5003, 0.5287], ["Ga", 1.0, 0.8333, 0.5288], ["Ga", 0.9999, 0.3331, 0.528], ["N", 0.0, 0.5, 0.5152], ["N", 0.1667, 0.8333, 0.5152], ["N", 0.0, 0.0, 0.5152], ["N", 0.1667, 0.3333, 0.5152], ["N", 0.3333, 0.6667, 0.5152], ["N", 0.3333, 0.1667, 0.5152], ["N", 0.5, 0.5, 0.5152], ["N", 0.6667, 0.8333, 0.5152], ["N", 0.5, 0.0, 0.5152], ["N", 0.6667, 0.3333, 0.5152], ["N", 0.8333, 0.6667, 0.5152], ["N", 0.8333, 0.1667, 0.5152], ["Ga", 0.0, 0.5, 0.4746], ["Ga", 0.1667, 0.8333, 0.4746], ["Ga", 0.0, 0.0, 0.4746], ["Ga", 0.1667, 0.3333, 0.4746], ["Ga", 0.3333, 0.6667, 0.4746], ["Ga", 0.3333, 0.1667, 0.4746], ["Ga", 0.5, 0.5, 0.4746], ["Ga", 0.6667, 0.8333, 0.4746], ["Ga", 0.5, 0.0, 0.4746], ["Ga", 0.6667, 0.3333, 0.4746], ["Ga", 0.8333, 0.6667, 0.4746], ["Ga", 0.8333, 0.1667, 0.4746], ["N", 0.1667, 0.6667, 0.4613], ["N", 0.3333, 1.0, 0.4613], ["N", 0.1667, 0.1667, 0.4613], ["N", 0.3333, 0.5, 0.4613], ["N", 0.5, 0.8333, 0.4613], ["N", 0.5, 0.3333, 0.4613], ["N", 0.6667, 0.6667, 0.4613], ["N", 0.8333, 1.0, 0.4613], ["N", 0.6667, 0.1667, 0.4613], ["N", 0.8333, 0.5, 0.4613], ["N", 0.0, 0.8333, 0.4613], ["N", 1.0, 0.3333, 0.4613], ["Ga", 0.1667, 0.6667, 0.4207], ["Ga", 0.3333, 1.0, 0.4207], ["Ga", 0.1667, 0.1667, 0.4207], ["Ga", 0.3333, 0.5, 0.4207], ["Ga", 0.5, 0.8333, 0.4207], ["Ga", 0.5, 0.3333, 0.4207], ["Ga", 0.6667, 0.6667, 0.4207], ["Ga", 0.8333, 1.0, 0.4207], ["Ga", 0.6667, 0.1667, 0.4207], ["Ga", 0.8333, 0.5, 0.4207], ["Ga", 0.0, 0.8333, 0.4207], ["Ga", 1.0, 0.3333, 0.4207], ["N", 0.0, 0.5, 0.4074], ["N", 0.1667, 0.8333, 0.4074], ["N", 0.0, 0.0, 0.4074], ["N", 0.1667, 0.3333, 0.4074], ["N", 0.3333, 0.6667, 0.4074], ["N", 0.3333, 0.1667, 0.4074], ["N", 0.5, 0.5, 0.4074], ["N", 0.6667, 0.8333, 0.4074], ["N", 0.5, 0.0, 0.4074], ["N", 0.6667, 0.3333, 0.4074], ["N", 0.8333, 0.6667, 0.4074], ["N", 0.8333, 0.1667, 0.4074], ["Ga", 0.0, 0.5, 0.3668], ["Ga", 0.1667, 0.8333, 0.3668], ["Ga", 0.0, 0.0, 0.3668], ["Ga", 0.1667, 0.3333, 0.3668], ["Ga", 0.3333, 0.6667, 0.3668], ["Ga", 0.3333, 0.1667, 0.3668], ["Ga", 0.5, 0.5, 0.3668], ["Ga", 0.6667, 0.8333, 0.3668], ["Ga", 0.5, 0.0, 0.3668], ["Ga", 0.6667, 0.3333, 0.3668], ["Ga", 0.8333, 0.6667, 0.3668], ["Ga", 0.8333, 0.1667, 0.3668], ["N", 0.1667, 0.6667, 0.3535], ["N", 0.3333, 1.0, 0.3535], ["N", 0.1667, 0.1667, 0.3535], ["N", 0.3333, 0.5, 0.3535], ["N", 0.5, 0.8333, 0.3535], ["N", 0.5, 0.3333, 0.3535], ["N", 0.6667, 0.6667, 0.3535], ["N", 0.8333, 1.0, 0.3535], ["N", 0.6667, 0.1667, 0.3535], ["N", 0.8333, 0.5, 0.3535], ["N", 0.0, 0.8333, 0.3535], ["N", 1.0, 0.3333, 0.3535], ["H", 0.3333, 1.0, 0.3323], ["H", 0.1667, 0.1667, 0.3323], ["H", 0.3333, 0.5, 0.3323], ["H", 0.5, 0.8333, 0.3323], ["H", 0.6667, 0.6667, 0.3323], ["H", 0.6667, 0.1667, 0.3323], ["H", 0.8333, 0.5, 0.3323], ["H", 0.0, 0.8333, 0.3323], ["H", 1.0, 0.3333, 0.3323], ["Ga", 0.995, 0.5008, 0.0019], ["Ga", 0.1656, 0.8352, 0.9987], ["Ga", 0.9998, 0.0001, 0.0007], ["Ga", 0.1637, 0.3349, 0.9991], ["Ga", 0.3306, 0.6716, 0.001], ["Ga", 0.3307, 0.1636, 0.0005], ["Ga", 0.4929, 0.5005, 0.9976], ["Ga", 0.6609, 0.8306, 0.001], ["Ga", 0.4998, 0.0, 0.0003], ["Ga", 0.6633, 0.3334, 0.0001], ["Ga", 0.8288, 0.6649, 0.0016], ["Ga", 0.8288, 0.1647, 0.9967], ["N", 0.1627, 0.6691, 0.0136], ["N", 0.3315, 0.9989, 0.0134], ["N", 0.1658, 0.1686, 0.0129], ["N", 0.3295, 0.5017, 0.0127], ["N", 0.4981, 0.8345, 0.0144], ["N", 0.4952, 0.3349, 0.0122], ["N", 0.6588, 0.6628, 0.0133], ["N", 0.8314, 0.0003, 0.0122], ["N", 0.6677, 0.1683, 0.0128], ["N", 0.8277, 0.4977, 0.0147], ["N", 0.9986, 0.8331, 0.0132], ["N", 0.9952, 0.3302, 0.0122], ["Ga", 0.1664, 0.6676, 0.054], ["Ga", 0.3331, 0.9995, 0.0538], ["Ga", 0.1669, 0.1674, 0.0537], ["Ga", 0.3333, 0.5002, 0.0534], ["Ga", 0.4999, 0.8336, 0.0543], ["Ga", 0.4997, 0.3343, 0.0533], ["Ga", 0.665, 0.6656, 0.0538], ["Ga", 0.8331, 0.0007, 0.0533], ["Ga", 0.6677, 0.1671, 0.0534], ["Ga", 0.8324, 0.4994, 0.0545], ["Ga", 0.0004, 0.8333, 0.0538], ["Ga", 0.999, 0.332, 0.0533], ["N", 0.0, 0.5, 0.0672], ["N", 0.1667, 0.8333, 0.0672], ["N", 0.0, 0.0, 0.0672], ["N", 0.1667, 0.3333, 0.0672], ["N", 0.3333, 0.6667, 0.0672], ["N", 0.3333, 0.1667, 0.0672], ["N", 0.5, 0.5, 0.0672], ["N", 0.6667, 0.8333, 0.0672], ["N", 0.5, 0.0, 0.0672], ["N", 0.6667, 0.3333, 0.0672], ["N", 0.8333, 0.6667, 0.0672], ["N", 0.8333, 0.1667, 0.0672], ["Ga", 0.0, 0.5, 0.1078], ["Ga", 0.1667, 0.8333, 0.1078], ["Ga", 0.0, 0.0, 0.1078], ["Ga", 0.1667, 0.3333, 0.1078], ["Ga", 0.3333, 0.6667, 0.1078], ["Ga", 0.3333, 0.1667, 0.1078], ["Ga", 0.5, 0.5, 0.1078], ["Ga", 0.6667, 0.8333, 0.1078], ["Ga", 0.5, 0.0, 0.1078], ["Ga", 0.6667, 0.3333, 0.1078], ["Ga", 0.8333, 0.6667, 0.1078], ["Ga", 0.8333, 0.1667, 0.1078], ["N", 0.1667, 0.6667, 0.1211], ["N", 0.3333, 1.0, 0.1211], ["N", 0.1667, 0.1667, 0.1211], ["N", 0.3333, 0.5, 0.1211], ["N", 0.5, 0.8333, 0.1211], ["N", 0.5, 0.3333, 0.1211], ["N", 0.6667, 0.6667, 0.1211], ["N", 0.8333, 1.0, 0.1211], ["N", 0.6667, 0.1667, 0.1211], ["N", 0.8333, 0.5, 0.1211], ["N", 0.0, 0.8333, 0.1211], ["N", 1.0, 0.3333, 0.1211], ["Ga", 0.1667, 0.6667, 0.1617], ["Ga", 0.3333, 1.0, 0.1617], ["Ga", 0.1667, 0.1667, 0.1617], ["Ga", 0.3333, 0.5, 0.1617], ["Ga", 0.5, 0.8333, 0.1617], ["Ga", 0.5, 0.3333, 0.1617], ["Ga", 0.6667, 0.6667, 0.1617], ["Ga", 0.8333, 1.0, 0.1617], ["Ga", 0.6667, 0.1667, 0.1617], ["Ga", 0.8333, 0.5, 0.1617], ["Ga", 0.0, 0.8333, 0.1617], ["Ga", 1.0, 0.3333, 0.1617], ["N", 0.0, 0.5, 0.175], ["N", 0.1667, 0.8333, 0.175], ["N", 0.0, 0.0, 0.175], ["N", 0.1667, 0.3333, 0.175], ["N", 0.3333, 0.6667, 0.175], ["N", 0.3333, 0.1667, 0.175], ["N", 0.5, 0.5, 0.175], ["N", 0.6667, 0.8333, 0.175], ["N", 0.5, 0.0, 0.175], ["N", 0.6667, 0.3333, 0.175], ["N", 0.8333, 0.6667, 0.175], ["N", 0.8333, 0.1667, 0.175], ["Ga", 0.0, 0.5, 0.2157], ["Ga", 0.1667, 0.8333, 0.2157], ["Ga", 0.0, 0.0, 0.2157], ["Ga", 0.1667, 0.3333, 0.2157], ["Ga", 0.3333, 0.6667, 0.2157], ["Ga", 0.3333, 0.1667, 0.2157], ["Ga", 0.5, 0.5, 0.2157], ["Ga", 0.6667, 0.8333, 0.2157], ["Ga", 0.5, 0.0, 0.2157], ["Ga", 0.6667, 0.3333, 0.2157], ["Ga", 0.8333, 0.6667, 0.2157], ["Ga", 0.8333, 0.1667, 0.2157], ["N", 0.1667, 0.6667, 0.2289], ["N", 0.3333, 1.0, 0.2289], ["N", 0.1667, 0.1667, 0.2289], ["N", 0.3333, 0.5, 0.2289], ["N", 0.5, 0.8333, 0.2289], ["N", 0.5, 0.3333, 0.2289], ["N", 0.6667, 0.6667, 0.2289], ["N", 0.8333, 1.0, 0.2289], ["N", 0.6667, 0.1667, 0.2289], ["N", 0.8333, 0.5, 0.2289], ["N", 0.0, 0.8333, 0.2289], ["N", 1.0, 0.3333, 0.2289], ["H", 0.3333, 1.0, 0.2501], ["H", 0.1667, 0.1667, 0.2501], ["H", 0.3333, 0.5, 0.2501], ["H", 0.5, 0.8333, 0.2501], ["H", 0.6667, 0.6667, 0.2501], ["H", 0.6667, 0.1667, 0.2501], ["H", 0.8333, 0.5, 0.2501], ["H", 0.0, 0.8333, 0.2501], ["H", 1.0, 0.3333, 0.2501], ["O", 0.6514, 0.1881, 0.7743], ["Hf", 0.4674, 0.1931, 0.759], ["Zn", 0.204, 0.4662, 0.86], ["O", 0.1692, 0.8497, 0.9595], ["Hf", 0.1431, 0.9915, 0.9364], ["O", 0.2317, 0.1758, 0.9143], ["Zn", 0.0108, 0.9454, 0.7899], ["O", 0.5377, 0.9021, 0.7868], ["O", 0.1798, 0.4169, 0.8181], ["Zn", 0.3393, 0.9803, 0.6368], ["O", 0.8584, 0.3589, 0.9183], ["Zn", 0.1539, 0.6017, 0.7431], ["O", 0.9812, 0.4834, 0.7672], ["O", 0.3956, 0.08, 0.7976], ["O", 0.0048, 0.0089, 0.6226], ["O", 0.6563, 0.3204, 0.6215], ["Hf", 0.8822, 0.1783, 0.8563], ["O", 0.739, 0.7516, 0.8659], ["O", 0.5515, 0.1346, 0.9092], ["Zn", 0.4118, 0.5517, 0.7468], ["O", 0.9842, 0.5068, 0.964], ["Zn", 0.6218, 0.5454, 0.7882], ["Zn", 0.5272, 0.5191, 0.6898], ["O", 0.4671, 0.502, 0.9572], ["O", 0.5564, 0.6888, 0.6683], ["Hf", 0.4457, 0.2443, 0.8241], ["Zn", 0.1841, 0.1831, 0.6403], ["Zn", 0.0034, 0.5073, 0.8935], ["Zn", 0.6522, 0.3302, 0.6948], ["Zn", 0.4993, 0.8504, 0.9442], ["O", 0.3771, 0.8827, 0.669], ["O", 0.475, 0.0249, 0.7318], ["Zn", 0.3131, 0.541, 0.9422], ["Zn", 0.9811, 0.9883, 0.6974], ["O", 0.0222, 0.3732, 0.8709], ["Zn", 0.3058, 0.176, 0.6983], ["O", 0.0909, 0.833, 0.7815], ["Zn", 0.487, 0.8158, 0.6418], ["Zn", 0.4967, 0.1576, 0.9454], ["O", 0.1608, 0.8364, 0.621], ["O", 0.4164, 0.911, 0.8516], ["Zn", 0.3557, 0.5734, 0.8037], ["O", 0.3798, 0.4224, 0.717], ["O", 0.5136, 0.0085, 0.9626], ["O", 0.6028, 0.2172, 0.8412], ["O", 0.4741, 0.3402, 0.7867], ["Zn", 0.9725, 0.6269, 0.6357], ["O", 0.0264, 0.722, 0.6707], ["O", 0.689, 0.1715, 0.6779], ["Zn", 0.8385, 0.0077, 0.6379], ["Zn", 0.4252, 0.9362, 0.8125], ["Hf", 0.8748, 0.2276, 0.6975], ["O", 0.6524, 0.8241, 0.9626], ["Zn", 0.6722, 0.8588, 0.8078], ["Zn", 0.6706, 0.6667, 0.6381], ["O", 0.387, 0.5999, 0.8568], ["Zn", 0.9478, 0.6432, 0.7775], ["Zn", 0.0101, 0.3436, 0.6326], ["Hf", 0.7689, 0.4484, 0.8377], ["O", 0.2864, 0.582, 0.7669], ["Zn", 0.7303, 0.1604, 0.9216], ["O", 0.108, 0.1425, 0.7874], ["Zn", 0.1443, 0.673, 0.943], ["O", 0.5148, 0.8019, 0.907], ["O", 0.0363, 0.3428, 0.6712], ["O", 0.7499, 0.0396, 0.8274], ["O", 0.3198, 0.3743, 0.6648], ["Hf", 0.6203, 0.0059, 0.751], ["O", 0.8678, 0.3335, 0.8254], ["O", 0.7894, 0.5436, 0.8023], ["O", 0.2813, 0.119, 0.7372], ["Zn", 0.5685, 0.607, 0.8498], ["O", 0.8432, 0.1558, 0.9568], ["O", 0.8917, 0.5849, 0.8646], ["Zn", 0.3432, 0.4961, 0.6339], ["O", 0.8133, 0.862, 0.7832], ["O", 0.9971, 0.494, 0.6181], ["O", 0.1692, 0.5366, 0.9186], ["O", 0.661, 0.8738, 0.7289], ["O", 0.4634, 0.2077, 0.6764], ["O", 0.0711, 0.2526, 0.7185], ["O", 0.5508, 0.6521, 0.8105], ["Zn", 0.3201, 0.3109, 0.9433], ["O", 0.6724, 0.8426, 0.6221], ["Zn", 0.6732, 0.1706, 0.637], ["O", 0.713, 0.5595, 0.913], ["O", 0.281, 0.1927, 0.846], ["Zn", 0.0291, 0.4172, 0.7991], ["O", 0.8433, 0.035, 0.6789], ["O", 0.1682, 0.3273, 0.6183], ["O", 0.068, 0.9148, 0.8977], ["O", 0.3284, 0.6973, 0.963], ["O", 0.1709, 0.3479, 0.9603], ["O", 0.5127, 0.491, 0.6208], ["O", 0.8745, 0.4232, 0.7067], ["Hf", 0.8102, 0.4938, 0.9395], ["Zn", 0.4892, 0.0473, 0.6913], ["Zn", 0.4189, 0.7692, 0.8734], ["O", 0.9943, 0.9648, 0.7371], ["O", 0.1426, 0.0571, 0.6736], ["Zn", 0.5208, 0.0733, 0.8733], ["O", 0.58, 0.4379, 0.8417], ["O", 0.3255, 0.1489, 0.9613], ["O", 0.8067, 0.6422, 0.9645], ["O", 0.6154, 0.3272, 0.7344], ["Zn", 0.7996, 0.3507, 0.7484], ["O", 0.6002, 0.6181, 0.7531], ["Zn", 0.0116, 0.3599, 0.9427], ["Hf", 0.8733, 0.7261, 0.8925], ["O", 0.1123, 0.7386, 0.7232], ["O", 0.8291, 0.7818, 0.7], ["O", 0.8003, 0.1668, 0.7356], ["Zn", 0.7002, 0.8707, 0.8907], ["Zn", 0.6876, 0.844, 0.6898], ["Zn", 0.6639, 0.6658, 0.9428], ["O", 0.2343, 0.5912, 0.7054], ["Zn", 0.6969, 0.1614, 0.8103], ["Zn", 0.498, 0.3172, 0.6398], ["Zn", 0.1108, 0.1639, 0.7487], ["Zn", 0.1425, 0.9053, 0.7435], ["Zn", 0.051, 0.888, 0.6462], ["O", 0.8099, 0.8383, 0.9192], ["O", 0.8413, 0.6853, 0.6221], ["O", 0.8385, 0.1701, 0.6205], ["Zn", 0.8324, 0.9766, 0.9468], ["O", 0.0108, 0.0039, 0.9618], ["O", 0.3311, 0.152, 0.6218], ["O", 0.9848, 0.6489, 0.9165], ["O", 0.6543, 0.3307, 0.9615], ["O", 0.3463, 0.6589, 0.621], ["Zn", 0.1504, 0.2237, 0.8225], ["O", 0.0212, 0.1229, 0.8536], ["O", 0.5126, 0.9966, 0.621], ["O", 0.6968, 0.5154, 0.6821], ["Hf", 0.7817, 0.7885, 0.7441], ["Zn", 0.1521, 0.1026, 0.8779], ["Hf", 0.2121, 0.4099, 0.6953], ["O", 0.8519, 0.6473, 0.743], ["Zn", 0.2142, 0.7467, 0.6892], ["Hf", 0.887, 0.6234, 0.7032], ["O", 0.7695, 0.075, 0.8887]]}, "structure_after_r2scan": {"lattice_angstrom": [[9.567, 5.524, 0.0], [-9.567, 5.524, 0.0], [0.0, 0.0, 48.173]], "sites_fractional": [["Ga", 0.9987, 0.5012, 0.5828], ["Ga", 0.1704, 0.8341, 0.5831], ["Ga", 0.0016, 0.9977, 0.5834], ["Ga", 0.167, 0.3294, 0.5803], ["Ga", 0.3329, 0.6626, 0.5831], ["Ga", 0.3342, 0.1637, 0.5823], ["Ga", 0.5028, 0.4974, 0.5814], ["Ga", 0.6661, 0.836, 0.5828], ["Ga", 0.5023, 0.0006, 0.5822], ["Ga", 0.6681, 0.3344, 0.5839], ["Ga", 0.835, 0.6694, 0.5831], ["Ga", 0.8358, 0.1674, 0.582], ["N", 0.1678, 0.6656, 0.5698], ["N", 0.3365, 0.9997, 0.5688], ["N", 0.167, 0.1619, 0.5688], ["N", 0.3355, 0.4979, 0.5687], ["N", 0.4991, 0.8322, 0.5694], ["N", 0.5016, 0.3304, 0.5691], ["N", 0.6681, 0.6693, 0.5697], ["N", 0.8354, 1.0, 0.5696], ["N", 0.6694, 0.1688, 0.5697], ["N", 0.8315, 0.5015, 0.5696], ["N", 0.0018, 0.8327, 0.5695], ["N", 0.0008, 0.3345, 0.5689], ["Ga", 0.1669, 0.6667, 0.5291], ["Ga", 0.3337, 0.9999, 0.5286], ["Ga", 0.1666, 0.1654, 0.5285], ["Ga", 0.3339, 0.5003, 0.5284], ["Ga", 0.4997, 0.8331, 0.5288], ["Ga", 0.5004, 0.3326, 0.5287], ["Ga", 0.6673, 0.6674, 0.5288], ["Ga", 0.8339, 1.0, 0.5288], ["Ga", 0.6669, 0.1673, 0.5289], ["Ga", 0.8328, 0.5002, 0.529], ["Ga", 0.0003, 0.8333, 0.529], ["Ga", 0.9998, 0.3338, 0.5285], ["N", 0.0, 0.5, 0.5152], ["N", 0.1667, 0.8333, 0.5152], ["N", 0.0, 0.0, 0.5152], ["N", 0.1667, 0.3333, 0.5152], ["N", 0.3333, 0.6667, 0.5152], ["N", 0.3333, 0.1667, 0.5152], ["N", 0.5, 0.5, 0.5152], ["N", 0.6667, 0.8333, 0.5152], ["N", 0.5, 0.0, 0.5152], ["N", 0.6667, 0.3333, 0.5152], ["N", 0.8333, 0.6667, 0.5152], ["N", 0.8333, 0.1667, 0.5152], ["Ga", 0.0, 0.5, 0.4746], ["Ga", 0.1667, 0.8333, 0.4746], ["Ga", 0.0, 0.0, 0.4746], ["Ga", 0.1667, 0.3333, 0.4746], ["Ga", 0.3333, 0.6667, 0.4746], ["Ga", 0.3333, 0.1667, 0.4746], ["Ga", 0.5, 0.5, 0.4746], ["Ga", 0.6667, 0.8333, 0.4746], ["Ga", 0.5, 0.0, 0.4746], ["Ga", 0.6667, 0.3333, 0.4746], ["Ga", 0.8333, 0.6667, 0.4746], ["Ga", 0.8333, 0.1667, 0.4746], ["N", 0.1667, 0.6667, 0.4613], ["N", 0.3333, 1.0, 0.4613], ["N", 0.1667, 0.1667, 0.4613], ["N", 0.3333, 0.5, 0.4613], ["N", 0.5, 0.8333, 0.4613], ["N", 0.5, 0.3333, 0.4613], ["N", 0.6667, 0.6667, 0.4613], ["N", 0.8333, 1.0, 0.4613], ["N", 0.6667, 0.1667, 0.4613], ["N", 0.8333, 0.5, 0.4613], ["N", 0.0, 0.8333, 0.4613], ["N", 1.0, 0.3333, 0.4613], ["Ga", 0.1667, 0.6667, 0.4207], ["Ga", 0.3333, 1.0, 0.4207], ["Ga", 0.1667, 0.1667, 0.4207], ["Ga", 0.3333, 0.5, 0.4207], ["Ga", 0.5, 0.8333, 0.4207], ["Ga", 0.5, 0.3333, 0.4207], ["Ga", 0.6667, 0.6667, 0.4207], ["Ga", 0.8333, 1.0, 0.4207], ["Ga", 0.6667, 0.1667, 0.4207], ["Ga", 0.8333, 0.5, 0.4207], ["Ga", 0.0, 0.8333, 0.4207], ["Ga", 1.0, 0.3333, 0.4207], ["N", 0.0, 0.5, 0.4074], ["N", 0.1667, 0.8333, 0.4074], ["N", 0.0, 0.0, 0.4074], ["N", 0.1667, 0.3333, 0.4074], ["N", 0.3333, 0.6667, 0.4074], ["N", 0.3333, 0.1667, 0.4074], ["N", 0.5, 0.5, 0.4074], ["N", 0.6667, 0.8333, 0.4074], ["N", 0.5, 0.0, 0.4074], ["N", 0.6667, 0.3333, 0.4074], ["N", 0.8333, 0.6667, 0.4074], ["N", 0.8333, 0.1667, 0.4074], ["Ga", 0.0, 0.5, 0.3668], ["Ga", 0.1667, 0.8333, 0.3668], ["Ga", 0.0, 0.0, 0.3668], ["Ga", 0.1667, 0.3333, 0.3668], ["Ga", 0.3333, 0.6667, 0.3668], ["Ga", 0.3333, 0.1667, 0.3668], ["Ga", 0.5, 0.5, 0.3668], ["Ga", 0.6667, 0.8333, 0.3668], ["Ga", 0.5, 0.0, 0.3668], ["Ga", 0.6667, 0.3333, 0.3668], ["Ga", 0.8333, 0.6667, 0.3668], ["Ga", 0.8333, 0.1667, 0.3668], ["N", 0.1667, 0.6667, 0.3535], ["N", 0.3333, 1.0, 0.3535], ["N", 0.1667, 0.1667, 0.3535], ["N", 0.3333, 0.5, 0.3535], ["N", 0.5, 0.8333, 0.3535], ["N", 0.5, 0.3333, 0.3535], ["N", 0.6667, 0.6667, 0.3535], ["N", 0.8333, 1.0, 0.3535], ["N", 0.6667, 0.1667, 0.3535], ["N", 0.8333, 0.5, 0.3535], ["N", 0.0, 0.8333, 0.3535], ["N", 1.0, 0.3333, 0.3535], ["H", 0.3333, 1.0, 0.3323], ["H", 0.1667, 0.1667, 0.3323], ["H", 0.3333, 0.5, 0.3323], ["H", 0.5, 0.8333, 0.3323], ["H", 0.6667, 0.6667, 0.3323], ["H", 0.6667, 0.1667, 0.3323], ["H", 0.8333, 0.5, 0.3323], ["H", 0.0, 0.8333, 0.3323], ["H", 1.0, 0.3333, 0.3323], ["Ga", 0.9973, 0.5016, 0.0018], ["Ga", 0.1675, 0.8359, 0.9988], ["Ga", 0.0021, 0.0012, 0.0009], ["Ga", 0.166, 0.336, 0.9989], ["Ga", 0.3327, 0.6723, 0.0008], ["Ga", 0.3329, 0.1642, 0.0003], ["Ga", 0.4953, 0.5015, 0.9974], ["Ga", 0.6635, 0.8311, 0.001], ["Ga", 0.5015, 0.0004, 0.0005], ["Ga", 0.6653, 0.3338, 0.9998], ["Ga", 0.8308, 0.6653, 0.0016], ["Ga", 0.831, 0.1652, 0.9968], ["N", 0.165, 0.6699, 0.0136], ["N", 0.3334, 0.9996, 0.0135], ["N", 0.1683, 0.17, 0.0128], ["N", 0.3319, 0.5027, 0.0126], ["N", 0.5004, 0.8349, 0.0143], ["N", 0.4974, 0.3356, 0.012], ["N", 0.6611, 0.6632, 0.0133], ["N", 0.8336, 0.0011, 0.0124], ["N", 0.6696, 0.1689, 0.0128], ["N", 0.8297, 0.4981, 0.0145], ["N", 0.0004, 0.8337, 0.0132], ["N", 0.9973, 0.331, 0.0122], ["Ga", 0.1667, 0.6677, 0.0539], ["Ga", 0.3333, 0.9996, 0.0538], ["Ga", 0.1673, 0.1677, 0.0536], ["Ga", 0.3336, 0.5003, 0.0533], ["Ga", 0.5, 0.8337, 0.0542], ["Ga", 0.4999, 0.3344, 0.0532], ["Ga", 0.6651, 0.6655, 0.0537], ["Ga", 0.8333, 0.0008, 0.0534], ["Ga", 0.6679, 0.1673, 0.0534], ["Ga", 0.8325, 0.4993, 0.0543], ["Ga", 0.0006, 0.8333, 0.0538], ["Ga", 0.9992, 0.3321, 0.0532], ["N", 0.0, 0.5, 0.0672], ["N", 0.1667, 0.8333, 0.0672], ["N", 0.0, 0.0, 0.0672], ["N", 0.1667, 0.3333, 0.0672], ["N", 0.3333, 0.6667, 0.0672], ["N", 0.3333, 0.1667, 0.0672], ["N", 0.5, 0.5, 0.0672], ["N", 0.6667, 0.8333, 0.0672], ["N", 0.5, 0.0, 0.0672], ["N", 0.6667, 0.3333, 0.0672], ["N", 0.8333, 0.6667, 0.0672], ["N", 0.8333, 0.1667, 0.0672], ["Ga", 0.0, 0.5, 0.1078], ["Ga", 0.1667, 0.8333, 0.1078], ["Ga", 0.0, 0.0, 0.1078], ["Ga", 0.1667, 0.3333, 0.1078], ["Ga", 0.3333, 0.6667, 0.1078], ["Ga", 0.3333, 0.1667, 0.1078], ["Ga", 0.5, 0.5, 0.1078], ["Ga", 0.6667, 0.8333, 0.1078], ["Ga", 0.5, 0.0, 0.1078], ["Ga", 0.6667, 0.3333, 0.1078], ["Ga", 0.8333, 0.6667, 0.1078], ["Ga", 0.8333, 0.1667, 0.1078], ["N", 0.1667, 0.6667, 0.1211], ["N", 0.3333, 1.0, 0.1211], ["N", 0.1667, 0.1667, 0.1211], ["N", 0.3333, 0.5, 0.1211], ["N", 0.5, 0.8333, 0.1211], ["N", 0.5, 0.3333, 0.1211], ["N", 0.6667, 0.6667, 0.1211], ["N", 0.8333, 1.0, 0.1211], ["N", 0.6667, 0.1667, 0.1211], ["N", 0.8333, 0.5, 0.1211], ["N", 0.0, 0.8333, 0.1211], ["N", 1.0, 0.3333, 0.1211], ["Ga", 0.1667, 0.6667, 0.1617], ["Ga", 0.3333, 1.0, 0.1617], ["Ga", 0.1667, 0.1667, 0.1617], ["Ga", 0.3333, 0.5, 0.1617], ["Ga", 0.5, 0.8333, 0.1617], ["Ga", 0.5, 0.3333, 0.1617], ["Ga", 0.6667, 0.6667, 0.1617], ["Ga", 0.8333, 1.0, 0.1617], ["Ga", 0.6667, 0.1667, 0.1617], ["Ga", 0.8333, 0.5, 0.1617], ["Ga", 0.0, 0.8333, 0.1617], ["Ga", 1.0, 0.3333, 0.1617], ["N", 0.0, 0.5, 0.175], ["N", 0.1667, 0.8333, 0.175], ["N", 0.0, 0.0, 0.175], ["N", 0.1667, 0.3333, 0.175], ["N", 0.3333, 0.6667, 0.175], ["N", 0.3333, 0.1667, 0.175], ["N", 0.5, 0.5, 0.175], ["N", 0.6667, 0.8333, 0.175], ["N", 0.5, 0.0, 0.175], ["N", 0.6667, 0.3333, 0.175], ["N", 0.8333, 0.6667, 0.175], ["N", 0.8333, 0.1667, 0.175], ["Ga", 0.0, 0.5, 0.2157], ["Ga", 0.1667, 0.8333, 0.2157], ["Ga", 0.0, 0.0, 0.2157], ["Ga", 0.1667, 0.3333, 0.2157], ["Ga", 0.3333, 0.6667, 0.2157], ["Ga", 0.3333, 0.1667, 0.2157], ["Ga", 0.5, 0.5, 0.2157], ["Ga", 0.6667, 0.8333, 0.2157], ["Ga", 0.5, 0.0, 0.2157], ["Ga", 0.6667, 0.3333, 0.2157], ["Ga", 0.8333, 0.6667, 0.2157], ["Ga", 0.8333, 0.1667, 0.2157], ["N", 0.1667, 0.6667, 0.2289], ["N", 0.3333, 1.0, 0.2289], ["N", 0.1667, 0.1667, 0.2289], ["N", 0.3333, 0.5, 0.2289], ["N", 0.5, 0.8333, 0.2289], ["N", 0.5, 0.3333, 0.2289], ["N", 0.6667, 0.6667, 0.2289], ["N", 0.8333, 1.0, 0.2289], ["N", 0.6667, 0.1667, 0.2289], ["N", 0.8333, 0.5, 0.2289], ["N", 0.0, 0.8333, 0.2289], ["N", 1.0, 0.3333, 0.2289], ["H", 0.3333, 1.0, 0.2501], ["H", 0.1667, 0.1667, 0.2501], ["H", 0.3333, 0.5, 0.2501], ["H", 0.5, 0.8333, 0.2501], ["H", 0.6667, 0.6667, 0.2501], ["H", 0.6667, 0.1667, 0.2501], ["H", 0.8333, 0.5, 0.2501], ["H", 0.0, 0.8333, 0.2501], ["H", 1.0, 0.3333, 0.2501], ["O", 0.6636, 0.1747, 0.7736], ["Hf", 0.4755, 0.174, 0.7593], ["Zn", 0.2107, 0.4464, 0.8602], ["O", 0.1714, 0.8508, 0.9597], ["Hf", 0.1457, 0.9917, 0.9366], ["O", 0.234, 0.1758, 0.9144], ["Zn", 0.0277, 0.9318, 0.7898], ["O", 0.5549, 0.8873, 0.7875], ["O", 0.1982, 0.4129, 0.8176], ["Zn", 0.3437, 0.9949, 0.6397], ["O", 0.8658, 0.3593, 0.9183], ["Zn", 0.1602, 0.5854, 0.7404], ["O", 0.9935, 0.4687, 0.7662], ["O", 0.4111, 0.0607, 0.7981], ["O", 0.9996, 0.9942, 0.6225], ["O", 0.6666, 0.3333, 0.6235], ["Hf", 0.8924, 0.1742, 0.8557], ["O", 0.7457, 0.746, 0.8656], ["O", 0.5569, 0.127, 0.9093], ["Zn", 0.431, 0.5579, 0.7451], ["O", 0.9896, 0.5088, 0.9639], ["Zn", 0.6277, 0.5274, 0.7912], ["Zn", 0.5604, 0.5182, 0.6895], ["O", 0.4709, 0.5029, 0.957], ["O", 0.564, 0.6736, 0.6691], ["Hf", 0.46, 0.2245, 0.825], ["Zn", 0.1739, 0.1625, 0.6403], ["Zn", 0.0109, 0.5078, 0.8928], ["Zn", 0.6475, 0.2989, 0.6945], ["Zn", 0.5062, 0.8529, 0.9444], ["O", 0.3758, 0.8664, 0.6684], ["O", 0.4858, 0.0043, 0.7324], ["Zn", 0.3223, 0.5461, 0.9411], ["Zn", 0.98, 0.953, 0.6956], ["O", 0.0279, 0.3691, 0.871], ["Zn", 0.2976, 0.1213, 0.6968], ["O", 0.1027, 0.8159, 0.7807], ["Zn", 0.4788, 0.8197, 0.6394], ["Zn", 0.4993, 0.1556, 0.9446], ["O", 0.1808, 0.8514, 0.6206], ["O", 0.4385, 0.8888, 0.8527], ["Zn", 0.3695, 0.5655, 0.8007], ["O", 0.4071, 0.4387, 0.7147], ["O", 0.5164, 0.0083, 0.9629], ["O", 0.6214, 0.2025, 0.8418], ["O", 0.4862, 0.32, 0.7876], ["Zn", 0.8426, 0.5192, 0.6407], ["O", 0.0098, 0.6787, 0.6679], ["O", 0.6964, 0.1547, 0.6784], ["Zn", 0.841, 0.0047, 0.6382], ["Zn", 0.4441, 0.9201, 0.814], ["Hf", 0.8866, 0.2106, 0.6979], ["O", 0.6586, 0.824, 0.9627], ["Zn", 0.689, 0.8444, 0.8091], ["Zn", 0.6624, 0.6713, 0.6359], ["O", 0.3966, 0.5638, 0.8652], ["Zn", 0.9583, 0.6254, 0.7778], ["Zn", 0.0136, 0.3471, 0.6335], ["Hf", 0.7823, 0.4357, 0.8383], ["O", 0.2999, 0.5813, 0.7651], ["Zn", 0.7364, 0.1619, 0.9226], ["O", 0.1181, 0.1286, 0.7869], ["Zn", 0.1516, 0.6766, 0.9427], ["O", 0.5248, 0.7926, 0.9086], ["O", 0.0449, 0.3188, 0.6709], ["O", 0.7702, 0.0314, 0.8265], ["O", 0.3238, 0.35, 0.663], ["Hf", 0.6326, 0.9885, 0.7516], ["O", 0.8832, 0.3238, 0.8245], ["O", 0.801, 0.5292, 0.8031], ["O", 0.2909, 0.0971, 0.7365], ["Zn", 0.5736, 0.5857, 0.8521], ["O", 0.8467, 0.1552, 0.9569], ["O", 0.9011, 0.5787, 0.8648], ["Zn", 0.3404, 0.4834, 0.6341], ["O", 0.8285, 0.8426, 0.7843], ["O", 0.9749, 0.4844, 0.6205], ["O", 0.1776, 0.5427, 0.9179], ["O", 0.6664, 0.8502, 0.7301], ["O", 0.4593, 0.1716, 0.6743], ["O", 0.0875, 0.2435, 0.7188], ["O", 0.5555, 0.6378, 0.813], ["Zn", 0.3232, 0.3117, 0.943], ["O", 0.6662, 0.8451, 0.622], ["Zn", 0.6752, 0.1694, 0.6377], ["O", 0.7197, 0.5608, 0.9127], ["O", 0.2907, 0.1748, 0.845], ["Zn", 0.0444, 0.4075, 0.7984], ["O", 0.8474, 0.0147, 0.6795], ["O", 0.1641, 0.32, 0.6184], ["O", 0.0773, 0.9124, 0.8975], ["O", 0.3326, 0.6983, 0.9629], ["O", 0.1757, 0.3513, 0.9601], ["O", 0.5137, 0.4907, 0.62], ["O", 0.8835, 0.4032, 0.7074], ["Hf", 0.8152, 0.4941, 0.9394], ["Zn", 0.4977, 0.018, 0.692], ["Zn", 0.4207, 0.7395, 0.8753], ["O", 0.9998, 0.9441, 0.736], ["O", 0.1404, 0.025, 0.672], ["Zn", 0.5551, 0.0535, 0.8743], ["O", 0.5923, 0.4214, 0.8421], ["O", 0.3288, 0.1491, 0.9611], ["O", 0.8091, 0.6406, 0.9645], ["O", 0.6198, 0.3071, 0.7337], ["Zn", 0.8087, 0.334, 0.7482], ["O", 0.6096, 0.6023, 0.7564], ["Zn", 0.0195, 0.3637, 0.9423], ["Hf", 0.8828, 0.7255, 0.8922], ["O", 0.1132, 0.721, 0.7203], ["O", 0.8242, 0.7481, 0.7007], ["O", 0.8143, 0.1465, 0.736], ["Zn", 0.7072, 0.8662, 0.8904], ["Zn", 0.6908, 0.8274, 0.6908], ["Zn", 0.669, 0.6673, 0.942], ["O", 0.231, 0.5712, 0.7023], ["Zn", 0.7118, 0.1497, 0.8095], ["Zn", 0.4899, 0.3161, 0.6411], ["Zn", 0.1122, 0.1427, 0.7482], ["Zn", 0.1486, 0.8848, 0.7426], ["Zn", 0.0243, 0.83, 0.6414], ["O", 0.8227, 0.8421, 0.9189], ["O", 0.8338, 0.678, 0.6225], ["O", 0.8388, 0.1669, 0.6212], ["Zn", 0.8369, 0.9767, 0.9467], ["O", 0.015, 0.0055, 0.9621], ["O", 0.3348, 0.1589, 0.621], ["O", 0.9898, 0.6493, 0.9169], ["O", 0.6586, 0.3299, 0.9613], ["O", 0.3471, 0.6495, 0.621], ["Zn", 0.165, 0.2151, 0.8217], ["O", 0.0378, 0.1273, 0.8541], ["O", 0.5124, 0.004, 0.621], ["O", 0.7101, 0.4827, 0.6776], ["Hf", 0.7904, 0.7667, 0.7454], ["Zn", 0.1664, 0.0987, 0.8777], ["Hf", 0.2273, 0.3949, 0.6946], ["O", 0.8587, 0.6252, 0.7437], ["Zn", 0.2007, 0.7146, 0.6833], ["Hf", 0.8998, 0.6016, 0.7038], ["O", 0.7615, 0.0697, 0.8868]]}, "definitions": "The barrier for holes is the channel's valence edge less the insulator's, and that for electrons is the insulator's conduction edge less the channel's. By our own rule, the glass's valence edge passes over one filled level for every 20 anions, which in oxides usually puts it 0.2 to 0.7 eV under the highest, and with nitrogen can put it further. Its conduction edge passes over up to as many empty levels that are spread over fewer than ten atoms.", "run_times": ["r²SCAN and HSE06 on the channel's crystal (4 atoms): 11 s on 16 vCPUs (Intel Xeon).", "melt, quench and vibrations of the glass with PET-MAD, 6 runs (132 atoms): 2,299 to 7,343 s each on 4 vCPUs (AMD EPYC).", "r²SCAN relaxation of the glass in the DFT code, 6 runs (132 atoms): 140 to 523 s each on 16 vCPUs (AMD EPYC, Intel Xeon).", "levels of the glass in the DFT code, once with HSE06 and twice with dielectric-dependent PBE0, 6 runs (132 atoms): 691 to 1,113 s each on 16 vCPUs (AMD EPYC, Intel Xeon).", "melt and quench of the insulator on the channel with PET-MAD, 10 runs (309 atoms): 831 to 2,383 s each on 16 vCPUs (AMD EPYC, Intel Xeon).", "r²SCAN relaxation of the stack in the DFT code, 10 runs (399 atoms): 593 to 1,968 s each on 16 vCPUs (AMD EPYC, Intel Xeon)."]}